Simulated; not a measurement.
{"formula": "Hf3Pt4Bi4", "space_group": "I-42m", "property": "refractive index and optical absorption", "method": {"name": "r²SCAN with spin–orbit coupling, by independent particles, with the shift that would give HSE06's gap without the coupling, and without excitons, local fields or phonons", "program": "dft", "known_error": "In our tests it missed 15 measured gaps of compounds of Tl, Pb or Bi by 0.4 eV on average, mostly too low, and eight refractive indices were 4% too high."}, "notes": ["Each transition is smeared by 0.1 eV, which limits how well an onset is placed.", "The onsets share the error of HSE06's gap. In our tests on nine compounds of Pd, Pt or Ir without moments, none an oxide, fluoride or chloride, HSE06 missed the measured gap by 0.3 eV on average, either way.", "The remaining notes are on the crystal's structure and ground state.", "The ground state's two gaps alone don't show whether spin–orbit coupling has inverted the bands.", "Without spin–orbit coupling, the gap in r²SCAN of a compound of Pb, Bi or Po can be far wider than the real one, as it is in PbTe and Bi₂Te₃."], "values": {"refractive_index_at_long_wavelengths": 4.44, "electronic_permittivity": 19.7, "refractive_index_at_589_nm": 4.92, "refractive_index_at_589_nm_by_polarisation": {"across c": 4.79, "along c": 5.16}, "birefringence_at_long_wavelengths": 0.154, "birefringence_at_589_nm": 0.369, "abbe_number": null, "onset_of_direct_absorption_at_1_per_μm_eV": 0.71, "onset_above_band_gap_eV": 0.23, "onset_of_direct_absorption_at_10_per_μm_eV": 1.36, "direct_absorption_at_589_nm_per_μm": 38, "efficiency_of_an_ideal_solar_cell_0.5_μm_thick_by_direct_absorption_percent": 11.9}, "structure": {"cell": {"a": 6.516, "c": 12.643}, "sites": [["Hf", "2a", 0, 0, 0], ["Hf", "4d", 0, 0.5, 0.25], ["Pt", "8i", 0.2277, 0.2277, 0.1327], ["Bi", "4c", 0, 0.5, 0], ["Bi", "4e", 0, 0, 0.2757]], "relaxed_in": "r²SCAN", "starting_structure": "a calculated one from the Open Quantum Materials Database"}, "ground_state": {"method": "r²SCAN", "program": "dft", "energy_above_hull_meV_per_atom": 57, "magnetic_order": "none"}, "notes_on_the_results": {"notes": ["Every transition is moved up by 0.29 eV, which without the coupling would make the least direct gap 0.74 eV, as in HSE06. The coupling narrows r²SCAN's least direct gap by 0.09 eV, to 0.35 eV, which the shift makes 0.64 eV. It narrows r²SCAN's band gap by 0.04 eV, and the same change turns the 0.51 eV in HSE06 into 0.48 eV.", "The polarisations' onsets lie close together: their spread, from where one reaches 1 per μm to where all do, is 0.02 eV.", "Up to 8 eV, the mean ε₂, smoothed by 0.1 eV, has a peak of 21 at 2.7 eV.", "Light of 589 nm lies above the direct gap, so the index there is the real part of a complex one, which we haven't tested and which can change fast with the wavelength. The mean index doesn't rise from 656 nm to 486, where it is 4.94 and 4.37, so it has no Abbe number.", "Sunlight (AM1.5G) offers 66.8 mA/cm² above the band gap of 0.48 eV, of which a film 500 nm thick on a mirror, with no reflection at its front, absorbs 59.1 by direct transitions. With only the radiative loss of a perfect absorber with that gap, a film's efficiency would be 11.9%.", "Without the coupling, by the same functional and shift, absorption would reach 1 per μm at 0.78 eV, which is 0.27 eV above its band gap of 0.51 eV; at 589 nm the absorption would be 34 per μm and the index 4.91; a film's efficiency would be 12.9%."]}, "run_times": {"this_property": ["r²SCAN single point (11 atoms, 32 k-points): 16 s on 4 vCPUs (Intel Xeon).", "HSE06 single point with band energies (11 atoms, 75 k-points, bands at 4 k-points): 2.2 min on 16 vCPUs (Intel Xeon).", "r²SCAN+SOC single point with band energies (11 atoms, 75 k-points, with a search for the band edges over many further k-points): 50 s on 16 vCPUs (Intel Xeon).", "r²SCAN+SOC ground state and band symmetries (11 atoms, 4×4×4 k-mesh): 2.4 min on 16 vCPUs (Intel Xeon).", "r²SCAN+SOC single point with independent-particle optics (11 atoms, 147 k-points, 3,969-point k-mesh for the optics, 380 bands): 27 min on 16 vCPUs (Intel Xeon).", "r²SCAN single point with independent-particle optics (11 atoms, 147 k-points, 3,969-point k-mesh for the optics, 190 bands): 5.5 min on 16 vCPUs (Intel Xeon).", "r²SCAN single point with independent-particle optics (11 atoms, 147 k-points, 190 bands, k·p interpolation between the k-points): 4.1 min on 4 vCPUs (Intel Xeon).", "Together these used 10 vCPU-hours."]}}